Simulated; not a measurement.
{"formula": "ZnSi23", "space_group": "Pm-3n", "property": "electric field gradients and quadrupole couplings", "method": {"name": "r²SCAN", "program": "dft", "known_error": "In our tests on 74 crystals, 83 quadrupole couplings of various elements lay typically 10% from the measured ones, and within 25% four times in five, though small ones can be far off."}, "notes": ["The gradients are for atoms at rest. Vzz is the tensor's principal value of largest size. A site's number counts its element's sites in the structure's order."], "values": {"sites": {"Zn": {"Vzz_1e21_V_per_m2": 0.0}, "Si1": {"Vzz_1e21_V_per_m2": 0.41, "asymmetry": 0.0, "Vzz_axis": "along ⟨100⟩"}, "Si2": {"Vzz_1e21_V_per_m2": -0.29, "asymmetry": 0.0, "Vzz_axis": "along ⟨111⟩ (towards a neighbouring Si)"}, "Si3": {"Vzz_1e21_V_per_m2": 0.69, "asymmetry": 0.7, "Vzz_axis": "at 53° to its shortest bond (to Si)"}}}, "structure": {"cell": {"a": 10.199}, "sites": [["Zn", "2a", 0, 0, 0], ["Si", "6c", 0.25, 0, 0.5], ["Si", "16i", 0.1834, 0.1834, 0.1834], ["Si", "24k", 0, 0.3078, 0.1172]], "relaxed_in": "r²SCAN", "starting_structure": "a calculated one from the Alexandria database"}, "ground_state": {"method": "r²SCAN", "program": "dft", "energy_above_hull_meV_per_atom": 124, "magnetic_order": "none"}, "notes_on_the_results": {"notes": ["By Löwdin's projections, Si1's p orbital along the axis of Vzz holds 0.93 electrons, and the two across it 0.91 each on average; Si2's p orbital along the axis of Vzz holds 0.96 electrons, and the two across it 0.92 each on average; Si3's p orbital along the axis of Vzz holds 0.92 electrons, and the two across it 0.93 each on average. These counts move charge from anions to cations, so they compare only between sites with like neighbours, and to about 0.03 electron. In our tests an imbalance of under 0.2 electron followed the gradient poorly.", "The remaining notes are on the crystal's structure and ground state.", "At its size, the gap in r²SCAN is typically 20 to 40% too narrow, by our tests, and can be under half the real one."]}, "run_times": {"this_property": ["r²SCAN single point with electric field gradients (48 atoms, 54 k-points): 9 s on 16 vCPUs (AMD EPYC).", "r²SCAN single point (48 atoms, 54 k-points): 17 s on 16 vCPUs (AMD EPYC).", "Together these used 6.9 vCPU-minutes."]}}